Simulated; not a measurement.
{"formula": "CaGeO3", "space_group": "Pnma", "property": "the elastic constants, and the bulk, shear and Young's moduli", "method": {"name": "small strains, starting from the crystal as relaxed in rev-vdW-DF2", "program": "VASP 6.6.1", "run_in": "rev-vdW-DF2", "as_run": ["VASP strained the relaxed crystal, in rev-vdW-DF2."], "in_general": "The cell is strained slightly along each independent direction, its atoms are relaxed, and the elastic constants are read from the stresses, in the ground state's own method and magnetic order. The moduli are Hill's means for a dense polycrystal at 0 K. They say how a perfect crystal gives at first, and nothing of when it yields or breaks. Our DFT code, VASP or ABINIT gives the forces and stresses, and our own scripts fit the constants to them. Outside our DFT code they also relax the atoms, and they correct VASP's stress for its cutoff."}, "notes": ["VASP strained the relaxed crystal, in rev-vdW-DF2."], "structure": {"cell": {"a": 5.33, "b": 7.489, "c": 5.286}, "sites": [["Ca", "4c", 0.0411, 0.25, 0.4913], ["Ge", "4a", 0, 0, 0], ["O", "4c", 0.4846, 0.25, 0.575], ["O", "8d", 0.2113, 0.539, 0.7098]], "relaxed_in": "rev-vdW-DF2", "starting_structure": "a calculated one from the Materials Project"}, "values": {"bulk_modulus_in_GPa": 176, "shear_modulus_in_GPa": 104, "Young's_modulus_in_GPa": 261}, "notes_on_the_results": {"notes": ["Elastic constants in GPa (atoms relaxed under strains of about 1%, x along a and y in the plane of a and b): C₁₁ = 298, C₁₂ = 110, C₁₃ = 105, C₂₂ = 303, C₂₃ = 125, C₃₃ = 305, C₄₄ = 116, C₅₅ = 89.2, C₆₆ = 135.", "A polycrystal, by Hill's mean: bulk modulus 176 GPa, shear modulus 104 GPa, Young's modulus 261 GPa, Poisson's ratio 0.25."]}, "run_times": {"this_calculation": ["The learned potential PET-OMat, finite-difference Hessian to precondition DFT's relaxation, 7 runs (20 atoms): 10 to 12 s each on 4 vCPUs (AMD EPYC), summing to 73 s.", "VASP, rev-vdW-DF2 relaxation in a fixed cell for the elastic constants, 7 runs (20 atoms, 96 k-points): from 3.0 min (2 steps) to 5.5 min (3 steps) on 32 vCPUs, summing to 27 min.", "Together these used 15 vCPU-hours."]}}